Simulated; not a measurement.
{"formula": "TeO2", "space_group": "Pbca", "property": "surface energy and band edges", "of": {"face": "(0 1 0)", "termination": "O, with Te at 1.10 Å, O at 2.20 Å and O at 3.38 Å beneath it as cut"}, "method": {"name": "r²SCAN+rVV10 on a slab, with HSE06 for the band edges that are marked so", "program": "dft", "known_error": "In our tests on ten faces, ionisation energies were on average 0.4 eV off in HSE06 and 0.8 in r²SCAN, and up to 1.1 and 1.7 too low (MgO), and seven faces' affinities 0.3 and 0.4 eV off on average, and up to 0.9 and 1.2; the surface energy is untested."}, "notes": ["Layers, chains or molecules can stay where the learned potential left them, with forces under the limit, so the outer atoms' moves are unsure.", "The cut breaks no bond between nearest neighbours.", "The slab is bare and stoichiometric. A learned potential (PET-OMat) chose its cut and starting positions, from which r²SCAN+rVV10 relaxed it, with its middle held. A reconstruction may have been missed.", "The values leave out spin–orbit coupling.", "The remaining notes are on the crystal's structure and ground state.", "A crystal with this formula and space group has been made, but this one began from another, predicted structure, and needn't have the same arrangement of atoms.", "The gap in r²SCAN+rVV10 is typically 20 to 30% too narrow, by our tests."], "values": {"surface_energy_J_per_m2": 0.39, "ionisation_energy_eV": 7.18, "electron_affinity_eV": 4.13, "ionisation_energy_hse06_eV": 7.66, "electron_affinity_hse06_eV": 3.79, "gap_at_face_eV": 3.05, "tensile_surface_stress_averaged_over_directions_N_per_m": -0.1, "outer_atoms_move_out_from_slab_middle_A": {"O": -0.1}}, "structure": {"cell": {"a": 5.21, "b": 13.784, "c": 5.105}, "sites": [["Te", "8c", 0.1869, 0.1276, 0.0755], ["O", "8c", 0.0171, 0.2076, 0.3325], ["O", "8c", 0.1375, 0.5476, 0.3272]], "relaxed_in": "r²SCAN+rVV10", "starting_structure": "a calculated one from the Alexandria database", "slab": {"atoms": 48, "thickness_A": 27.6, "surface_cell": {"a": 5.21, "b": 5.11, "gamma": 90.0}}}, "ground_state": {"method": "r²SCAN+rVV10", "program": "dft", "energy_above_hull_meV_per_atom": 9, "magnetic_order": "none"}, "notes_on_the_results": {"notes": ["Another cut of this face gives 0.41 J/m².", "The remaining notes are on the crystal's structure and ground state.", "The crystal lies 9 meV per atom above another structure of this formula, a measured one (COD 1530871) in space group P4_32_12, whose strongest bonds, judged by their lengths, form a three-dimensional network."]}, "run_times": {"this_property": ["The learned potential PET-OMat, first guess at the structure, which DFT may not use (24 atoms): 11 s on 4 vCPUs (Intel Xeon).", "The learned potential PET-OMat, screening and relaxations of candidate slabs, 4 runs: from 52 s (at most 128 atoms, 1 face) to 10 min (at most 128 atoms, 13 faces) on 16 vCPUs (AMD EPYC), summing to 18 min.", "r²SCAN+rVV10 relaxation in a fixed cell, 10 runs (cell with vacuum): from 13 s (24 atoms, 16 k-points, 7 steps) to 60 s (120 atoms, 4 k-points, 5 steps) on 16 vCPUs (AMD EPYC), summing to 6.0 min.", "r²SCAN+rVV10 single point, 10 runs (cell with vacuum): from 12 s (72 atoms, 3 k-points) to 63 s (120 atoms, 8 k-points) on 16 vCPUs (AMD EPYC), summing to 4.3 min.", "r²SCAN+rVV10 single point, 8 runs: from 14 s (24 atoms, 9 k-points, cell with vacuum) to 23 s (24 atoms, 16 k-points, cell with vacuum) on 4 vCPUs (AMD EPYC), summing to 2.4 min.", "r²SCAN+rVV10 single point with band energies, 5 runs (cell with vacuum): from 36 s (48 atoms, 16 k-points, bands at 28 k-points) to 2.8 min (120 atoms, 8 k-points, bands at 18 k-points) on 16 vCPUs (AMD EPYC), summing to 6.7 min.", "r²SCAN+rVV10 single point with band energies (24 atoms, 18 k-points, bands at 1 k-point): 10 s on 4 vCPUs (AMD EPYC).", "HSE06 single point, 6 runs: from 14 s (24 atoms, 18 k-points) to 2.2 min (72 atoms, 3 k-points, cell with vacuum) on 16 vCPUs (AMD EPYC), summing to 5.0 min.", "Together these used 11 vCPU-hours.", "These runs were for 5 cuts of its faces together."]}}